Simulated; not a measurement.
{"formula": "C19H16BrNO", "space_group": "P2_1", "property": "refractive index and optical absorption", "method": {"name": "r²SCAN+rVV10 by independent particles, moved to HSE06's gap, without excitons, local fields, phonons or spin–orbit coupling", "program": "dft", "known_error": "In our tests on three crystals of molecules or rare-gas atoms the refractive index was 6 to 9% too high, partly because their relaxed cells are denser than the measured ones."}, "notes": ["Local fields, which are strong in a molecule or a molecular ion, would lower the index most along its bonds, and can halve the birefringence, though they hardly changed a carbonate's.", "The onsets rest on HSE06's gap, which is too narrow in such crystals, and leave out excitons, which lower a real edge and so take back much of that error, or reverse it. In our two tests, that gap lay 0.3 and 0.4 eV above the measured edge of absorption.", "Coordinates of k are in the reciprocal axes of the conventional cell.", "The remaining notes are on the crystal's structure and ground state.", "In a crystal of molecules, the gap in r²SCAN+rVV10 was typically 35 to 45% narrower than by G₀W₀ in our tests."], "caution": "Some of these results are doubtful; see the notes after them.", "values": {"refractive_index_at_long_wavelengths": 1.81, "electronic_permittivity": 3.28, "refractive_index_at_589_nm": 1.87, "refractive_index_at_589_nm_by_polarisation": {"along b": 1.82, "at 43° from a": 1.82, "at 32° from c": 1.95}, "birefringence_at_long_wavelengths": 0.126, "birefringence_at_589_nm": 0.138, "abbe_number": 18, "onset_of_direct_absorption_at_1_per_μm_eV": 2.9, "onset_above_band_gap_eV": 0.04, "onset_of_direct_absorption_at_10_per_μm_eV": 4.21, "direct_absorption_at_589_nm_per_μm": 0, "efficiency_of_an_ideal_solar_cell_0.5_μm_thick_by_direct_absorption_percent": 3.4}, "structure": {"cell": {"a": 5.467, "b": 16.219, "c": 8.433, "beta": 101.08}, "sites": [["C", "2a", 0.0164, 0.0022, 0.3245], ["C", "2a", 0.0235, 0.2976, 0.0953], ["C", "2a", 0.0224, 0.9536, 0.5956], ["C", "2a", 0.0874, 0.5, 0.5374], ["C", "2a", 0.0573, 0.2193, 0.7048], ["C", "2a", 0.1361, 0.1586, 0.8192], ["C", "2a", 0.2016, 0.7568, 0.9345], ["C", "2a", 0.1793, 0.2301, 0.5762], ["C", "2a", 0.2302, 0.9568, 0.316], ["C", "2a", 0.2507, 0.8791, 0.0646], ["C", "2a", 0.2381, 0.909, 0.5898], ["C", "2a", 0.282, 0.0324, 0.0625], ["C", "2a", 0.3403, 0.9539, 0.1632], ["C", "2a", 0.3435, 0.1098, 0.81], ["C", "2a", 0.3391, 0.9102, 0.4505], ["C", "2a", 0.3752, 0.8083, 0.0359], ["C", "2a", 0.3826, 0.1801, 0.5669], ["C", "2a", 0.4346, 0.0458, 0.9336], ["C", "2a", 0.4697, 0.1212, 0.6823], ["H", "2a", 0.0594, 0.4522, 0.297], ["H", "2a", 0.1007, 0.7579, 0.2847], ["H", "2a", 0.0737, 0.5392, 0.7773], ["H", "2a", 0.0352, 0.1512, 0.9164], ["H", "2a", 0.0848, 0.0344, 0.0061], ["H", "2a", 0.1296, 0.4133, 0.0155], ["H", "2a", 0.1152, 0.2761, 0.4843], ["H", "2a", 0.2353, 0.696, 0.8909], ["H", "2a", 0.2026, 0.2803, 0.1648], ["H", "2a", 0.2561, 0.5346, 0.5354], ["H", "2a", 0.3128, 0.0868, 0.1415], ["H", "2a", 0.3257, 0.873, 0.6936], ["H", "2a", 0.3696, 0.5833, 0.324], ["H", "2a", 0.5055, 0.8745, 0.4453], ["H", "2a", 0.4309, 0.2956, 0.9164], ["H", "2a", 0.5424, 0.9475, 0.1995], ["O", "2a", 0.3712, 0.5082, 0.0677], ["N", "2a", -0.0081, 0.3713, 0.0152], ["Br", "2a", 0.4559, 0.695, 0.6119]], "relaxed_in": "r²SCAN+rVV10", "starting_structure": "a measured one from the Crystallography Open Database"}, "ground_state": {"method": "r²SCAN+rVV10", "program": "dft", "energy_above_hull_meV_per_atom": 218, "magnetic_order": "none"}, "notes_on_the_results": {"notes": ["Every transition is moved up by 0.81 eV, which makes the least direct gap 2.90 eV, as in HSE06. The band gap in HSE06 is 2.86 eV, and without phonons nothing is absorbed between the two.", "The transition across r²SCAN+rVV10's least direct gap, at the zone-boundary point k = (0.5, 0, −0.5), is weak: its Kane energy 2|p|²/m is 0.05 eV, as a mean over polarisations. Several states lie at each end, and the Kane energy is summed over those at one end. The first transition at that point whose mean Kane energy is 1 eV or more lies 1.71 eV higher.", "Some polarisation reaches 1 per μm at 2.90 eV, but from 3.35 to 3.86 eV none does, and only at 4.06 eV do they all. The first polarisation lies along b and the last nearly perpendicular to the ab plane, 90° apart. In between, the strongest absorption falls back to 0.00 per μm, at 3.50 eV.", "Up to 10 eV, the mean ε₂, smoothed by 0.1 eV, has peaks of 1.9 at 5.0 eV, 7.3 at 6.1 eV, 2.5 at 7.1 eV and 1.8 at 8.8 eV.", "Sunlight (AM1.5G) offers 2.6 mA/cm² above the band gap of 2.86 eV, of which a film 500 nm thick on a mirror, with no reflection at its front, absorbs 1.5. With only the radiative loss of a perfect absorber with that gap, a film's efficiency would be 3.4%.", "A weaker band lies below the main absorption, and the onset at 1 per μm may be either's.", "The remaining notes are on the crystal's structure and ground state.", "Its volume ends 7% smaller than in the measured structure from which it began. The calculation leaves out thermal and zero-point expansion."]}, "run_times": {"this_property": ["HSE06 single point with band energies (76 atoms, 12 k-points, bands at 6 k-points): 67 s on 32 vCPUs (Intel Xeon).", "r²SCAN+rVV10 single point with independent-particle optics (76 atoms, 24 k-points, 12-point k-mesh for the optics, 290 bands, k·p interpolation between the k-points): 43 s on 16 vCPUs (AMD EPYC).", "r²SCAN+rVV10 single point with independent-particle optics (76 atoms, 24 k-points, 1 k-point for the optics, 98 empty bands): 41 s on 16 vCPUs (AMD EPYC).", "Together these used 58 vCPU-minutes."]}}